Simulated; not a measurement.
{"formula": "Y3IrAu2In3", "space_group": "P-62m", "property": "Mössbauer parameters", "of": {"nucleus": "197Au"}, "method": {"name": "r²SCAN", "program": "dft", "known_error": "Those of linear gold(I) were 11 to 38% too small, and those of square-planar gold(III) up to 1.9 mm/s off, most of all where the measured one is near zero."}, "notes": ["Spin–orbit coupling is left out, which can move the gradients at and beside Ir, Au and In. In our tests it moved some heavy elements' by next to nothing, and Bi's in Bi₂Se₃ by over half.", "The line was fitted to shifts from −1.47 to +2.45 mm/s, so one outside that range may be further off."], "values": {"sites": {"Au": {"isomer_shift_mm_per_s": null, "quadrupole_splitting_mm_per_s": 2.87, "Vzz_1e21_V_per_m2": 27.1, "asymmetry": 0, "Vzz_axis": "along c"}}}, "structure": {"cell": {"a": 7.668, "c": 3.944}, "sites": [["Y", "3f", 0.3961, 0, 0], ["Ir", "1a", 0, 0, 0], ["Au", "2d", "1/3", "2/3", 0.5], ["In", "3g", 0.7456, 0, 0.5]], "relaxed_in": "r²SCAN", "starting_structure": "a calculated one from the Open Quantum Materials Database"}, "ground_state": {"method": "r²SCAN", "program": "dft", "energy_above_hull_meV_per_atom": 0, "magnetic_order": "none"}, "notes_on_the_results": {"notes": ["The parameters are for atoms at rest. Velocities are for the γ ray of 77.3 keV. The splitting has the sign of eQVzz, for the ground level's tabulated quadrupole moment Q of +547 mb (Stone, IAEA, INDC(NDS)-0833, 2021).", "At Au the isomer shift comes out as +5.54 mm/s.", "By Löwdin's projections in the DFT code, Au's d orbitals hold 9.56 electrons, and dxy + dx²−y² − (dxz + dyz)/2 − dz² is −0.01, with z along the axis of Vzz. These counts move charge from anions to cations, so they compare only between sites with like neighbours, and to about 0.03 electron. A positive imbalance makes Vzz more positive, but uneven p orbitals, which aren't counted, often outweigh it.", "The isomer shift is against a source in Pt, from the density at the nucleus by a straight line that is fitted to the measured shifts of 12 sites. It misses those by nearly a fifth of their range, so the shift isn't given as a value."]}, "run_times": {"this_property": ["r²SCAN single point with electric field gradients (9 atoms, 2,541 k-points): 2.4 min on 4 vCPUs (Intel Xeon).", "r²SCAN single point with electric field gradients on a coarser k-mesh as a check (9 atoms, 1,296 k-points): 34 s on 4 vCPUs (Intel Xeon).", "r²SCAN single point (9 atoms, 637 k-points): 35 s on 4 vCPUs (AMD EPYC).", "Together these used 14 vCPU-minutes."]}}